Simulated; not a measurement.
{"what": "the C 1s XPS line at a defect", "defect": "C in place of Si (an antisite)", "place": "2.0 Å into the 4H-SiC from interface 1, 4H-SiC(1-100) under SiO₂", "stack": "SiO₂ on 4H-SiC(1-100)", "model": "The clean cell has 265 atoms and is 12.3 × 10.1 Å in the plane. It repeats 13 Å of 4H-SiC and 12 Å of amorphous SiO₂, with no vacuum. In the plane the 4H-SiC has r²SCAN's lattice constant (a = 3.078 Å). The film is one small, fully bonded network of about 2.2 g/cm³, which stands in for the glass. Interface 1 has seven Si–O, four C–Si and three C–O bonds to the film. Interface 2 has seven Si–O, five C–Si and two C–O bonds to the film. The cell is one of 48 networks that were annealed by switching bonds under a model of springs, with four H atoms on chosen sorts of site. The learned potential PET-MAD relaxed the lowest, and r²SCAN chose among eight for a low energy, a clean gap, a small field in the channel and a usual density. The cell was aged until 47 anneals and pushes with PET-MAD proposed nothing that r²SCAN put 0.01 eV lower. r²SCAN then relaxed its atoms and its period. A real interface has many local structures, and this is only one.", "method": "XPS binding energies by ΔSCF in VASP 6.6.1, with plane waves to 420 eV and PAW potentials, in the screened hybrid HSE06, the meta-GGA r²SCAN and the GGA PBEsol, each self-consistent. A binding energy is the total energy with one core electron taken from one atom, less the ground state's, with the atoms held. The valence electrons relax about the hole. The hole is spherical and has no spin, and the other core electrons are frozen, so there are no multiplets, spin–orbit splittings, satellites or widths. The structures were relaxed beforehand in our DFT code's HSE06. The runs have the one k-point (¼, ¼, ¼). The electron leaves the cell, and the hole's periodic images are removed by this study's own solution of Komsa and Pasquarello's model, with the layers' calculated optical permittivities. That leaves a lone hole at its nearest interface, with the thick layer on each side going on for ever, and with any layer of under 8.5 Å between them as it is. No layer has free carriers. The defect has the lowest form that a search found near its site, from starts that were built by rule or proposed by learned potentials. It's named as it was built, and its bonds show what it became. Only a few of the added and near atoms have a hole. Most near ones were picked for a bond to an added atom or for the largest change of their potential in our DFT code, so they aren't typical. Each charge has the spin that a search for lower electronic states found in our DFT code, and keeps it with the hole. Of the charges that stayed at the defect, those given are up to three that HSE06 has lowest as the Fermi level crosses the gap of 4H-SiC, with the one at its top, and the neutral one of a bare O vacancy. None under −4 was tried, and those over +4 only for some impurities and added protons. The defect's own images are removed by that model too, with static permittivities, and its cell is lined up with the clean stack at the far atoms. The PAW files are C, H, O and Si_GW. VASP's warning from BRMIX comes once, as a charged cell's run starts from neutral atoms' densities, and is harmless there. Where mixing didn't settle, a run went on by direct minimisation, and any error from FEXCP is that first try's.", "known_errors": "Against measurements, this study's HSE06 values (r²SCAN's at metals) were off on average by 0.32 eV (28.4%) in 55 shifts of atoms at interfaces or defects (with the right sign in 50 of the 51 of 0.3 eV or more), 0.33 eV (12.1%) in 16 shifts between layers (with the right sign in 16 of the 16 of 0.3 eV or more) and 0.42 eV (42% of a typical shift of 1 eV) in 38 lines counted from another element's or from a metal's Fermi level. Our marks are 25% with nine right signs in ten for each of the first two groups, and 0.5 eV for the third. By those, the first misses. Without GeO₂'s values, whose miss led us to change Ge's PAW file, the first group was 0.29 eV (26.6%) off, and the first misses. 49 more measured values have no calculated one. A measured peak's assignment to a bonding is itself often inferred, and some were measured on another shell, as Ga's and Ge's 3d. As a test of the frozen core, HSE06's shifts between gas molecules were set against all-electron ΔSCF in PySCF: C 1s was, on average over 6 shifts, 0.09 eV (2%) off, mostly too large. In r²SCAN, a cell of twice the area moved six shifts in three clean stacks by up to 0.04 eV (4% of a shift of 1 eV), and a 4 × 4 mesh of k-points by up to 0.01. A shift between two layers includes this model's interface dipole. Its error can only be judged from the band offsets, which have the functional's own error too. Over this study's defects the size checks average 0.02, 0.03 and 0.07 eV at charges 0, ±1 and ±2 (about 9, 3 and 6% of the initial-state changes), though far-reaching forms have none. At ±3 and ±4, where few have one, the correction for the defect's images averages 0.4 eV (25%). No higher charge has one, so those are the least sure. ", "notes": ["In HSE06 and r²SCAN the hole on C266 in charge −1 moves the unpaired electrons among the defect's atoms, which is counted in its screening, though sudden photoemission need not do that.", "An unpaired electron splits the lines of the atoms that it lies on, and the values are of the mean.", "No value is given where it wasn't run, as r²SCAN's hole had drawn electrons into an empty level. That is so in HSE06 for C266 in charge +1 and C144 in charge +1.", "No value is given where the hole pulls an empty level under the filled ones, and draws electrons into it, which sudden photoemission need not do. That is so in r²SCAN and PBEsol for C266 in charge +1 and C144 in charge +1, and in PBEsol for C266 in charge −1."], "conventions": "A shift is positive where the binding energy is higher, and counts from a layer's mean line in the clean stack: C 1s from that of the 4H-SiC. A mean line is that of the layer's regular inner atoms, with their mean initial state and the mean screening of up to three of them. A shift's initial-state part is that of the core's Kohn–Sham level in the ground state, and its final-state part is the rest, which comes from how the hole is screened. Each binding energy is calculated as a difference from the same line in a gas, and put on an absolute scale by the measured C 1s at 290.91 eV in CH₄ (as given in Huang, J. Chem. Theory Comput., 20, 7990, 2024). A shift uses no measured value. The valence edge of 4H-SiC is its bulk's, at the layer's middle in the clean stack, in each functional's own bands, and a crystal's includes spin–orbit coupling. Its distance from this cell's last filled level is our DFT code's, with r²SCAN's for PBEsol. A measurement from the Fermi level is higher by that level's height over the edge. An IAO charge is an atom's charge in our DFT code's intrinsic atomic orbitals, in HSE06, without the hole. Atoms keep their numbers in the clean stack. A depth counts from the plane that divides two layers, which an interface's own atoms can lie on either side of. Both interfaces are 4H-SiC(1-100) under SiO₂. Added atoms follow the last. A change is an atom's binding energy with the defect, less its own in the clean stack. Places in Å count from the defect's centre, with z across the layers. A size check is what a cell of twice the area, relaxed again, would add to a line's initial-state part, going by the potential at that atom in our DFT code's HSE06. The values don't include it.", "mean_lines_of_the_clean_stack": [{"line": "C 1s", "layer": "4H-SiC", "inner_atoms": 40, "of_which_a_hole_counts_in_the_mean": 1, "shift_eV": "the zero", "C 1s binding energy from the valence edge of 4H-SiC, eV": {"HSE06": 281.51, "r²SCAN": 281.82, "PBEsol": 282.28}, "standard_deviation_of_their_initial_state_shifts_in_PBEsol_eV": 0.06, "slope_of_the_layer's_initial_state_shifts_along_z_in_PBEsol_eV_per_nm": 0.02, "part of the line that is screening by the other layers, in the continuum model, eV": 0.04}], "the_same_atoms_in_the_clean_stack": [{"atom": "C144", "place": "1.0 Å into the 4H-SiC from interface 1", "bonds_angstrom": {"Si142": 1.883, "Si132": 1.887, "Si131": 1.908, "Si192": 1.914}, "iao_charge": -1.11, "C 1s shift, eV": {"HSE06": 0.23, "r²SCAN": 0.23, "PBEsol": 0.22}, "parts_of_PBEsol's_shift_eV": {"initial_state": 0.11, "final_state": 0.11}}, {"atom": "C143", "place": "1.2 Å into the 4H-SiC from interface 1", "bonds_angstrom": {"Si169": 1.86, "Si129": 1.872, "Si141": 1.893, "Si131": 1.894}, "iao_charge": -1.12, "C 1s shift, eV": {"HSE06": 0.08, "r²SCAN": 0.08, "PBEsol": 0.08}, "parts_of_PBEsol's_shift_eV": {"initial_state": -0.1, "final_state": 0.18}}], "with_the_defect": [{"charge": "+1", "net_spin_moment_mu_B": 1, "hirshfeld_spins_in_dft's_HSE06": {"C144": 0.59}, "Fermi levels at which our DFT code's HSE06 has it lowest of the charges that stayed at the defect, in eV over the valence edge of 4H-SiC where that layer comes nearest, in a gap of 3.13 eV": [0.0, 0.44], "place": "2.3 Å into the 4H-SiC from interface 1", "new_bonds_angstrom": {"C108–C266": 1.5, "C133–C266": 1.55, "C143–C266": 1.5}, "atoms_with_a_hole": [{"atom": "C266", "which": "added", "place": "2.3 Å into the 4H-SiC from interface 1", "bonds_angstrom": {"C143": 1.497, "C108": 1.5, "C133": 1.551}, "bond_angles_degrees": [118, 120, 120], "iao_charge": 0.2, "size_check_eV": -0.01}, {"atom": "C144", "which": "2.9 Å from the defect's centre", "place": "0.8 Å into the 4H-SiC from interface 1", "bonds_angstrom": {"Si142": 1.835, "Si132": 1.839, "Si192": 1.864}, "bond_angles_degrees": [100, 105, 117], "iao_charge": -0.89, "size_check_eV": -0.02}, {"atom": "C143", "which": "bonded to the added C", "place": "1.4 Å into the 4H-SiC from interface 1", "bonds_angstrom": {"C266": 1.497, "Si169": 1.922, "Si129": 1.968, "Si141": 1.982}, "iao_charge": -0.77, "C 1s shift, eV": {"HSE06": 1.63, "r²SCAN": 1.56, "PBEsol": 1.37}, "parts_of_PBEsol's_shift_eV": {"initial_state": 1.43, "final_state": -0.06}, "change_eV": {"HSE06": 1.55, "r²SCAN": 1.48, "PBEsol": 1.29}, "parts_of_PBEsol's_change_eV": {"initial_state": 1.53, "final_state": -0.24}, "size_check_eV": -0.01}], "near_atoms_angstrom": {"C266": [0.0, 0.0, 0.0], "C143": [-0.98, -0.67, 0.92], "C108": [0.34, -0.68, -1.3], "C133": [0.35, 1.5, 0.19], "Si99": [-1.22, -0.11, -2.37], "Si129": [-2.74, -0.11, 0.25], "Si145": [-1.12, 2.32, 1.11], "Si110": [0.4, 2.34, -1.53], "C144": [2.29, -0.94, 1.45], "Si169": [-1.08, 0.02, 2.71], "Si100": [1.9, -0.11, -2.32], "Si141": [-1.11, -2.64, 0.94], "Si106": [0.37, -2.65, -1.49], "O215": [-0.84, 1.62, 2.57], "C101": [-1.18, 1.76, -2.38], "C107": [-2.74, -0.78, -1.49], "Si146": [1.93, 2.31, 1.21]}, "PBEsol's initial-state changes of the near atoms' lines, with no hole, eV": {"C143 1s": 1.53, "C108 1s": 1.47, "C133 1s": 1.45, "Si99 2p": 0.64, "Si129 2p": 0.7, "Si145 2p": 0.52, "Si110 2p": 0.41, "C144 1s": 0.44, "Si169 2p": 0.64, "Si100 2p": 0.59, "Si141 2p": 0.6, "Si106 2p": 0.62, "O215 1s": 0.56, "C101 1s": 0.38, "C107 1s": 0.47, "Si146 2p": 0.9}}, {"charge": "0", "net_spin_moment_mu_B": 0, "Fermi levels at which our DFT code's HSE06 has it lowest of the charges that stayed at the defect, in eV over the valence edge of 4H-SiC where that layer comes nearest, in a gap of 3.13 eV": [0.45, 3.08], "place": "2.0 Å into the 4H-SiC from interface 1", "new_bonds_angstrom": {"C108–C266": 1.67, "C133–C266": 1.68, "C143–C266": 1.66, "C144–C266": 1.73}, "atoms_with_a_hole": [{"atom": "C266", "which": "added", "place": "2.0 Å into the 4H-SiC from interface 1", "bonds_angstrom": {"C143": 1.656, "C108": 1.672, "C133": 1.681, "C144": 1.726}, "iao_charge": 0.1, "C 1s shift, eV": {"HSE06": 3.73, "r²SCAN": 3.65, "PBEsol": 3.49}, "parts_of_PBEsol's_shift_eV": {"initial_state": 3.56, "final_state": -0.07}, "size_check_eV": -0.01}, {"atom": "C144", "which": "bonded to the added C", "place": "1.2 Å into the 4H-SiC from interface 1", "bonds_angstrom": {"C266": 1.726, "Si142": 1.903, "Si132": 1.909, "Si192": 1.995}, "iao_charge": -0.83, "C 1s shift, eV": {"HSE06": 0.83, "r²SCAN": 0.79, "PBEsol": 0.78}, "parts_of_PBEsol's_shift_eV": {"initial_state": 0.83, "final_state": -0.05}, "change_eV": {"HSE06": 0.6, "r²SCAN": 0.56, "PBEsol": 0.56}, "parts_of_PBEsol's_change_eV": {"initial_state": 0.72, "final_state": -0.16}, "size_check_eV": -0.01}, {"atom": "C143", "which": "bonded to the added C", "place": "1.3 Å into the 4H-SiC from interface 1", "bonds_angstrom": {"C266": 1.656, "Si169": 1.882, "Si129": 1.933, "Si141": 1.935}, "iao_charge": -0.82, "C 1s shift, eV": {"HSE06": 0.73, "r²SCAN": 0.7, "PBEsol": 0.68}, "parts_of_PBEsol's_shift_eV": {"initial_state": 0.59, "final_state": 0.09}, "change_eV": {"HSE06": 0.65, "r²SCAN": 0.62, "PBEsol": 0.6}, "parts_of_PBEsol's_change_eV": {"initial_state": 0.69, "final_state": -0.09}, "size_check_eV": -0.01}], "near_atoms_angstrom": {"C266": [0.0, 0.0, 0.0], "C143": [-1.39, -0.56, 0.7], "C108": [-0.01, -0.56, -1.58], "C133": [0.04, 1.68, 0.0], "C144": [1.41, -0.62, 0.78], "Si169": [-1.53, 0.12, 2.46], "Si145": [-1.49, 2.43, 0.83], "Si142": [1.4, -2.52, 0.74], "Si132": [2.98, 0.03, -0.11], "Si141": [-1.54, -2.48, 0.66], "Si99": [-1.56, 0.01, -2.59], "Si110": [0.0, 2.46, -1.76], "Si100": [1.49, 0.02, -2.64], "Si106": [-0.03, -2.49, -1.81], "Si146": [1.54, 2.52, 0.9], "Si129": [-3.09, 0.03, -0.02], "O215": [-1.29, 1.72, 2.31]}, "PBEsol's initial-state changes of the near atoms' lines, with no hole, eV": {"C143 1s": 0.69, "C108 1s": 0.74, "C133 1s": 0.72, "C144 1s": 0.72, "Si169 2p": -0.02, "Si145 2p": 0.0, "Si142 2p": -0.09, "Si132 2p": -0.06, "Si141 2p": 0.0, "Si99 2p": 0.01, "Si110 2p": 0.0, "Si100 2p": 0.01, "Si106 2p": 0.04, "Si146 2p": 0.05, "Si129 2p": 0.07, "O215 1s": -0.03}}, {"charge": "−1", "net_spin_moment_mu_B": 1, "hirshfeld_spins_in_dft's_HSE06": {"C266": 0.47}, "Fermi levels at which our DFT code's HSE06 has it lowest of the charges that stayed at the defect, in eV over the valence edge of 4H-SiC where that layer comes nearest, in a gap of 3.13 eV": [3.09, 3.13], "place": "2.3 Å into the 4H-SiC from interface 1", "new_bonds_angstrom": {"C108–C266": 1.55, "C133–C266": 1.57, "C143–C266": 1.55}, "atoms_with_a_hole": [{"atom": "C266", "which": "added", "place": "2.3 Å into the 4H-SiC from interface 1", "bonds_angstrom": {"C143": 1.554, "C108": 1.555, "C133": 1.57}, "bond_angles_degrees": [117, 120, 120], "iao_charge": -0.01, "C 1s shift, eV": {"HSE06": 1.46, "r²SCAN": 1.47}, "size_check_eV": 0.02}, {"atom": "C144", "which": "2.8 Å from the defect's centre", "place": "0.8 Å into the 4H-SiC from interface 1", "bonds_angstrom": {"Si132": 1.793, "Si142": 1.8, "Si192": 1.81}, "bond_angles_degrees": [97, 101, 112], "iao_charge": -1.24, "C 1s shift, eV": {"HSE06": -2.25, "r²SCAN": -2.2, "PBEsol": -2.0}, "parts_of_PBEsol's_shift_eV": {"initial_state": -1.91, "final_state": -0.09}, "change_eV": {"HSE06": -2.47, "r²SCAN": -2.43, "PBEsol": -2.22}, "parts_of_PBEsol's_change_eV": {"initial_state": -2.02, "final_state": -0.2}, "size_check_eV": 0.01}, {"atom": "C143", "which": "bonded to the added C", "place": "1.3 Å into the 4H-SiC from interface 1", "bonds_angstrom": {"C266": 1.554, "Si169": 1.886, "Si129": 1.891, "Si141": 1.941}, "iao_charge": -0.81, "C 1s shift, eV": {"HSE06": 0.22, "r²SCAN": 0.22, "PBEsol": 0.23}, "parts_of_PBEsol's_shift_eV": {"initial_state": 0.07, "final_state": 0.16}, "change_eV": {"HSE06": 0.15, "r²SCAN": 0.15, "PBEsol": 0.15}, "parts_of_PBEsol's_change_eV": {"initial_state": 0.17, "final_state": -0.02}, "size_check_eV": 0.02}], "near_atoms_angstrom": {"C266": [0.0, 0.0, 0.0], "C108": [0.33, -0.7, -1.35], "C143": [-1.03, -0.69, 0.94], "C133": [0.36, 1.51, 0.21], "Si99": [-1.18, -0.14, -2.35], "Si129": [-2.71, -0.14, 0.27], "Si145": [-1.09, 2.3, 1.1], "C144": [2.2, -0.88, 1.45], "Si110": [0.4, 2.33, -1.49], "Si169": [-1.06, -0.02, 2.7], "Si100": [1.9, -0.14, -2.29], "Si141": [-1.09, -2.63, 0.96], "Si106": [0.4, -2.64, -1.47], "O215": [-0.84, 1.59, 2.57], "C101": [-1.17, 1.75, -2.38], "Si146": [1.93, 2.24, 1.22], "C107": [-2.73, -0.79, -1.49]}, "PBEsol's initial-state changes of the near atoms' lines, with no hole, eV": {"C108 1s": 0.19, "C143 1s": 0.17, "C133 1s": 0.22, "Si99 2p": -0.45, "Si129 2p": -0.48, "Si145 2p": -0.47, "C144 1s": -2.02, "Si110 2p": -0.44, "Si169 2p": -0.4, "Si100 2p": -0.29, "Si141 2p": -0.35, "Si106 2p": -0.26, "O215 1s": -0.46, "C101 1s": -0.42, "Si146 2p": -0.19, "C107 1s": -0.42}}], "agreement_of_the_functionals_on_the_changes": {"margin": 0.1, "all methods": {"on_each_atom's_sign": {"agree": 5, "disagree": 0}, "on_each_pair's_order": {"agree": 9, "disagree": 0, "too_close_to_tell": 1}}, "r²SCAN against HSE06": {"on_each_atom's_sign": {"agree": 5, "disagree": 0}, "on_each_pair's_order": {"agree": 9, "disagree": 0, "too_close_to_tell": 1}, "mean_difference": -0.02, "mean_absolute_difference_as_percent_of_the_mean_size": 3.3, "mean_absolute_difference_in_changes_between_atoms_as_percent_of_their_mean_size": 3.0}, "PBEsol against HSE06": {"on_each_atom's_sign": {"agree": 5, "disagree": 0}, "on_each_pair's_order": {"agree": 9, "disagree": 0, "too_close_to_tell": 1}, "mean_difference": -0.02, "mean_absolute_difference_as_percent_of_the_mean_size": 11.1, "mean_absolute_difference_in_changes_between_atoms_as_percent_of_their_mean_size": 12.5}}, "median minutes for one hole on 32 CPUs, with each functional starting from the last one's orbitals": {"PBEsol": 3.5, "r²SCAN": 4.3, "HSE06": 18.4}, "run_times": ["single points of the ground state in VASP, in PBEsol, then r²SCAN, then HSE06, 4 runs (265 atoms): 1,921 to 4,172 s each on 32 vCPUs (AMD EPYC, Intel Xeon).", "single points with a core hole in VASP, in PBEsol, then r²SCAN, then HSE06, 10 runs (265 atoms): 1,095 to 2,750 s each on 32 vCPUs (AMD EPYC, Intel Xeon).", "single points with a core hole in VASP, in PBEsol, then r²SCAN, 3 runs (265 atoms): 752 to 1,824 s each on 32 vCPUs (AMD EPYC, Intel Xeon)."]}